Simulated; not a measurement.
{"material": "amorphous SiO₂/largely crystalline HfO₂ with an oxide layer of 75% Sc and 25% Zr", "family": "dipole layers between amorphous silica and largely crystalline hafnia", "design": {"dopant": "Sc", "codopant": "Zr", "share": 25}, "added_cations_1e14_per_cm2": {"Sc": 5.44, "Zr": 1.81}, "method": "Learned potentials made this structure. NEP89 quenched the two films, and PET-MAD relaxed them, and then, with every mass set to 25 u, melted the middle of the stack at 5000 K, held it at 3200 K for 4.5 ps, cooled it to 1400 K in 9 ps and then to 100 K, and relaxed it. r²SCAN at 500 eV (PAW, Γ point, dipole correction) then relaxed it for up to 12 steps, towards 0.12 eV/Å. Atoms tagged 0 stayed where the potentials put them, and those tagged 2 moved as one body. The undoped stacks' and crystalline oxides' values were calculated beforehand in the DFT code, with the same PAW files. A threshold shift is the vacuum step of a blank, which is the same stack with a layer of HfO₂, less this stack's.", "check_against_measurements": "This method missed its check: for six elements, differences between mean shifts were 0.32 V off, where 0.25 was allowed and predicting no change gives 0.44. That supports a large change's direction, and not its size. The other quantities are unchecked. Measured with Sc alone, in other stacks: −0.05 V for a whole film of its oxide, with fixed charge taken out (Adachi et al., ECS Transactions 11(4), 157, 2007). No measured shift was compared for Zr.", "limits": "There is no silicon channel, gate metal or fixed charge, and the layer was put at the interface by hand. The potentials have no explicit long-range electrostatics. PET-MAD's energies favour large dipoles more than r²SCAN's do, so it probably exaggerates differences between layers. The slab's free faces can set its gap. The melt's height is fixed by an assumed volume for each oxide, which the added thickness mostly repeats.", "note": "This is one small glass. Its step scatters from glass to glass by 0.6 to 1.2 V, depending on the layer, so only the mean of many is a prediction. A state's shares are as the DFT code divides it among the atoms, and another division would give other shares.", "zero_of_the_shifts": "The blank only adds HfO₂ to HfO₂, which should shift nothing, yet its vacuum step lies 0.26 ± 0.05 V from that of the stack with no layer, for an unknown cause. So the zero of these shifts is unsure by about that much, and those from the blank were mostly more negative than the measured ones. This layer's mean shift is negative from the blank and positive from the stack with no layer, so the calculation doesn't show which way it moves a threshold.", "threshold_shift_of_all_cells_V": {"mean": -0.124, "standard_error": 0.065, "cells": 127, "mean_from_the_stack_with_no_layer": 0.14}, "r2SCAN": {"vacuum_step_hafnia_less_silica_eV": -1.588, "slab_gap_eV": 4.159, "highest_filled_state_shares": {"O": 0.92, "Si": 0.01, "Hf": 0.0, "Sc": 0.06, "Zr": 0.0}, "lowest_empty_state_shares": {"O": 0.34, "Si": 0.0, "Hf": 0.43, "Sc": 0.18, "Zr": 0.05}, "threshold_shift_V": -0.203, "largest_force_left_eV_per_angstrom": 0.111, "dopants": {"Sc": {"effective_coordination_number": 4.83, "oxygen_bond_angstrom": 2.075, "share_of_its_oxygens_on_Si": 0.36, "share_of_its_oxygens_on_Hf": 0.5}, "Zr": {"effective_coordination_number": 5.14, "oxygen_bond_angstrom": 2.052, "share_of_its_oxygens_on_Si": 0.09, "share_of_its_oxygens_on_Hf": 0.73}}, "Si_O_Si_bridges": 44, "oxygens_on_one_Si": 8, "O_O_bonds": 0}, "structure_from_the_learned_potentials": {"cell_angstrom": [10.5, 10.5, 29.0], "elements": "O O Si O Si O Si O O O O Si O Si O O Si O O O O O O Si O O O O Si O O O Si Si Si O O Si O O Si O Si O O Si Si O O Si O Si Si O Si Si O O O O O O O O O O O Si O O Si Si Hf O O Hf O Hf Hf O O O O O O Hf O Hf O O O O O Hf Hf O Hf Hf O O Hf Hf O O Hf Hf Hf O O Hf O Hf O O O O O O Hf Hf O O O Hf O Hf O O O O O O O O O O O O Hf O O O Hf Hf Sc O Sc O O O Sc Sc Sc Zr O O O O O O O O Zr O Sc", "tags": "111000110001001010101111110011110111101001001100010100001011100110110101222222112212222211212222122111211211212111222212121211211121111121121121111111111111111111111", "positions_angstrom": [[6.562, 2.446, 10.387], [3.587, 6.104, 9.957], [1.991, 8.896, 10.689], [10.055, 2.446, 9.131], [4.059, 4.326, 6.181], [10.076, 6.903, 7.973], [6.168, 6.949, 13.258], [6.428, 1.057, 12.577], [9.13, 8.247, 6.094], [6.52, 6.773, 7.936], [8.006, 0.011, 6.026], [4.326, 7.216, 10.891], [5.602, 4.932, 6.115], [1.937, 6.441, 5.873], [3.164, 8.171, 11.516], [5.473, 0.71, 6.763], [7.711, 4.806, 12.095], [7.048, 4.171, 8.168], [6.862, 5.427, 13.447], [9.766, 10.467, 7.879], [9.214, 0.317, 10.378], [5.477, 7.965, 10.004], [2.776, 9.792, 9.626], [3.141, 0.846, 9.619], [4.671, 3.832, 9.677], [8.863, 5.925, 11.802], [3.003, 5.303, 5.335], [2.064, 6.485, 7.498], [9.908, 10.003, 11.615], [8.173, 3.36, 12.455], [1.84, 4.114, 9.592], [3.145, 7.278, 15.284], [3.913, 1.186, 6.607], [8.439, 7.436, 11.434], [6.3, 3.855, 9.646], [2.155, 3.599, 13.584], [4.868, 5.608, 16.297], [9.46, 9.825, 6.389], [6.8, 4.966, 10.738], [7.665, 1.368, 8.221], [1.809, 9.397, 6.13], [8.077, 7.694, 9.884], [6.841, 5.403, 7.112], [6.835, 9.361, 8.139], [9.648, 8.411, 11.713], [0.867, 2.898, 10.143], [6.793, 7.977, 8.995], [0.389, 10.054, 5.605], [3.007, 0.001, 5.898], [3.642, 2.848, 13.664], [3.948, 2.685, 5.889], [3.347, 4.664, 9.24], [1.074, 7.456, 8.333], [0.328, 6.162, 5.568], [9.141, 1.09, 8.895], [9.542, 6.713, 6.446], [10.202, 2.293, 14.063], [3.537, 4.511, 7.662], [4.511, 0.925, 10.47], [4.446, 2.746, 12.27], [1.184, 7.699, 9.913], [3.166, 1.264, 8.053], [1.465, 8.93, 7.693], [0.372, 3.295, 11.643], [4.925, 6.629, 12.285], [2.218, 7.992, 5.368], [1.041, 9.896, 11.545], [5.512, 1.753, 11.466], [8.254, 5.712, 6.333], [1.905, 1.665, 10.272], [6.946, 0.243, 7.269], [0.491, 3.492, 13.285], [9.834, 8.825, 23.228], [2.83, 2.328, 21.659], [8.079, 4.732, 23.654], [8.082, 0.918, 22.139], [9.828, 2.33, 21.656], [4.581, 0.918, 22.142], [4.636, 5.157, 18.372], [8.07, 1.188, 19.967], [2.83, 7.575, 21.643], [1.082, 9.97, 23.66], [4.502, 8.983, 19.628], [8.085, 9.974, 23.66], [9.832, 5.048, 21.84], [6.332, 8.826, 23.232], [6.33, 10.302, 21.85], [1.084, 6.163, 22.122], [8.05, 6.518, 19.915], [9.783, 3.925, 17.755], [4.578, 9.973, 23.665], [9.591, 1.333, 17.919], [9.837, 7.576, 21.64], [2.832, 3.581, 23.241], [6.331, 3.584, 23.236], [8.08, 2.288, 23.612], [2.771, 2.439, 19.551], [9.83, 3.582, 23.238], [9.833, 10.302, 21.844], [4.574, 1.121, 20.02], [4.698, 10.488, 18.267], [8.034, 5.213, 18.243], [4.583, 2.286, 23.616], [1.094, 3.642, 19.659], [6.369, 7.917, 19.561], [1.082, 0.917, 22.138], [9.842, 2.45, 19.539], [2.849, 4.327, 17.755], [1.082, 7.527, 23.598], [9.777, 7.954, 19.252], [1.082, 4.726, 23.656], [0.954, 5.084, 18.282], [6.327, 3.991, 17.855], [6.158, 9.106, 17.608], [6.332, 5.049, 21.834], [8.085, 7.533, 23.594], [6.327, 2.328, 21.656], [2.834, 5.046, 21.842], [2.843, 7.773, 19.58], [8.082, 6.166, 22.12], [1.199, 6.391, 19.909], [4.583, 4.73, 23.656], [8.015, 9.066, 19.618], [2.832, 8.824, 23.23], [1.116, 1.198, 20.028], [1.681, 8.093, 16.402], [1.078, 2.283, 23.613], [4.541, 6.399, 20.031], [9.402, 8.98, 17.576], [7.693, 2.846, 15.23], [6.334, 7.579, 21.642], [1.3, 8.536, 18.504], [1.146, 9.959, 15.658], [6.252, 6.61, 18.056], [8.108, 3.718, 19.679], [1.135, 2.423, 16.289], [4.585, 7.532, 23.594], [10.432, 7.808, 15.215], [6.385, 2.556, 19.52], [2.832, 10.3, 21.847], [4.55, 3.61, 19.693], [3.237, 1.379, 17.849], [4.582, 6.165, 22.121], [4.924, 7.712, 16.408], [9.796, 9.69, 14.89], [9.788, 6.397, 18.031], [3.047, 5.194, 15.567], [3.367, 6.963, 17.84], [8.012, 5.466, 16.174], [1.228, 5.899, 16.386], [6.48, 4.338, 15.447], [9.6, 2.353, 16.112], [9.862, 5.948, 15.462], [8.119, 10.455, 17.946], [5.902, 7.619, 14.688], [6.31, 1.188, 17.998], [10.445, 4.861, 13.966], [4.429, 3.846, 14.684], [9.359, 0.03, 13.045], [3.609, 9.445, 16.763], [7.232, 7.855, 12.444], [3.406, 1.429, 14.409], [2.365, 1.007, 16.032], [8.591, 0.421, 15.774], [8.073, 1.724, 13.532]]}, "structure_after_r2SCAN": {"cell_angstrom": [10.5, 10.5, 29.0], "elements": "O O Si O Si O Si O O O O Si O Si O O Si O O O O O O Si O O O O Si O O O Si Si Si O O Si O O Si O Si O O Si Si O O Si O Si Si O Si Si O O O O O O O O O O O Si O O Si Si Hf O O Hf O Hf Hf O O O O O O Hf O Hf O O O O O Hf Hf O Hf Hf O O Hf Hf O O Hf Hf Hf O O Hf O Hf O O O O O O Hf Hf O O O Hf O Hf O O O O O O O O O O O O Hf O O O Hf Hf Sc O Sc O O O Sc Sc Sc Zr O O O O O O O O Zr O Sc", "tags": "111000110001001010101111110011110111101001001100010100001011100110110101222222112212222211212222122111211211212111222212121211211121111121121121111111111111111111111", "positions_angstrom": [[6.604, 2.413, 10.311], [3.602, 6.094, 9.943], [2.022, 8.88, 10.682], [10.055, 2.446, 9.131], [4.059, 4.326, 6.181], [10.076, 6.903, 7.973], [6.287, 6.925, 13.086], [6.427, 1.012, 12.512], [9.13, 8.247, 6.094], [6.52, 6.773, 7.936], [8.006, 0.011, 6.026], [4.343, 7.199, 10.871], [5.602, 4.932, 6.115], [1.937, 6.441, 5.873], [3.194, 8.153, 11.514], [5.473, 0.71, 6.763], [7.822, 4.741, 11.984], [7.048, 4.171, 8.168], [6.969, 5.416, 13.3], [9.766, 10.467, 7.879], [9.237, 0.308, 10.368], [5.5, 7.96, 10.014], [2.803, 9.764, 9.608], [3.157, 0.821, 9.603], [4.692, 3.821, 9.646], [8.98, 5.852, 11.649], [3.003, 5.303, 5.335], [2.064, 6.485, 7.498], [9.947, 9.962, 11.577], [8.254, 3.284, 12.331], [1.861, 4.102, 9.537], [3.274, 7.458, 14.83], [3.913, 1.186, 6.607], [8.561, 7.366, 11.277], [6.312, 3.836, 9.617], [2.269, 3.75, 13.374], [4.846, 5.745, 15.94], [9.46, 9.825, 6.389], [6.838, 4.94, 10.692], [7.665, 1.368, 8.221], [1.809, 9.397, 6.13], [8.148, 7.669, 9.757], [6.841, 5.403, 7.112], [6.835, 9.361, 8.139], [9.74, 8.359, 11.594], [0.896, 2.886, 10.072], [6.793, 7.977, 8.995], [0.389, 10.054, 5.605], [3.007, 0.001, 5.898], [3.722, 2.903, 13.455], [3.948, 2.685, 5.889], [3.367, 4.653, 9.231], [1.074, 7.456, 8.333], [0.328, 6.162, 5.568], [9.141, 1.09, 8.895], [9.542, 6.713, 6.446], [10.44, 2.171, 13.883], [3.537, 4.511, 7.662], [4.551, 0.872, 10.411], [4.528, 2.793, 12.082], [1.223, 7.678, 9.909], [3.166, 1.264, 8.053], [1.465, 8.93, 7.693], [0.407, 3.344, 11.544], [4.952, 6.578, 12.251], [2.218, 7.992, 5.368], [1.083, 9.895, 11.532], [5.561, 1.716, 11.371], [8.254, 5.712, 6.333], [1.932, 1.656, 10.259], [6.946, 0.243, 7.269], [0.59, 3.47, 13.153], [9.92, 9.027, 22.798], [2.917, 2.53, 21.23], [8.166, 4.934, 23.225], [8.169, 1.12, 21.71], [9.915, 2.532, 21.227], [4.668, 1.12, 21.713], [4.694, 5.33, 18.017], [8.144, 1.366, 19.54], [2.917, 7.778, 21.213], [1.169, 10.172, 23.23], [4.579, 9.185, 19.232], [8.172, 10.176, 23.231], [9.919, 5.25, 21.41], [6.419, 9.028, 22.802], [6.417, 10.504, 21.421], [1.17, 6.365, 21.693], [8.141, 6.732, 19.474], [9.85, 4.123, 17.375], [4.665, 10.175, 23.236], [9.686, 1.479, 17.49], [9.924, 7.778, 21.21], [2.919, 3.783, 22.811], [6.418, 3.786, 22.806], [8.166, 2.49, 23.182], [2.859, 2.717, 19.125], [9.917, 3.784, 22.809], [9.92, 10.504, 21.415], [4.667, 1.323, 19.599], [4.76, 10.686, 17.866], [8.115, 5.39, 17.875], [4.67, 2.488, 23.186], [1.086, 3.842, 19.368], [6.461, 8.132, 19.143], [1.169, 1.119, 21.709], [9.932, 2.599, 19.127], [2.919, 4.392, 17.71], [1.168, 7.729, 23.169], [9.861, 8.157, 18.764], [1.169, 4.928, 23.227], [1.054, 5.228, 17.948], [6.395, 4.182, 17.475], [6.238, 9.301, 17.242], [6.419, 5.251, 21.405], [8.171, 7.736, 23.164], [6.414, 2.53, 21.226], [2.92, 5.248, 21.413], [2.911, 8.0, 19.176], [8.169, 6.368, 21.691], [1.286, 6.594, 19.498], [4.67, 4.932, 23.227], [8.135, 9.26, 19.169], [2.918, 9.026, 22.801], [1.2, 1.396, 19.583], [1.851, 8.21, 16.02], [1.164, 2.485, 23.183], [4.613, 6.618, 19.618], [9.39, 9.123, 17.024], [7.822, 2.991, 15.008], [6.42, 7.781, 21.212], [1.331, 8.747, 18.122], [1.145, 10.085, 15.462], [6.289, 6.81, 17.649], [8.188, 3.897, 19.287], [1.264, 2.729, 16.092], [4.672, 7.735, 23.164], [10.626, 7.843, 14.871], [6.468, 2.74, 19.118], [2.918, 10.503, 21.417], [4.709, 3.815, 19.38], [3.309, 1.559, 17.469], [4.669, 6.367, 21.692], [5.016, 7.862, 16.086], [9.766, 9.671, 14.905], [9.901, 6.575, 17.565], [3.138, 5.419, 14.938], [3.406, 7.146, 17.454], [8.068, 5.636, 15.851], [1.462, 5.977, 16.043], [6.536, 4.398, 15.237], [9.721, 2.621, 15.788], [9.969, 6.047, 15.282], [8.126, 10.675, 17.51], [6.092, 7.704, 14.465], [6.362, 1.394, 17.571], [10.449, 4.731, 13.93], [4.536, 3.874, 14.462], [9.352, -0.061, 12.994], [3.675, 9.567, 16.42], [7.32, 7.791, 12.227], [3.397, 1.482, 14.132], [2.302, 1.186, 15.743], [8.443, 0.555, 15.445], [8.092, 1.617, 13.441]]}, "run_times": ["melt and quench of 2 cells with the learned potential PET-MAD, 64 runs (165 atoms): 1,986 to 4,777 s each on 4 vCPUs (AMD EPYC, Intel Xeon).", "r²SCAN relaxation, 128 runs (165 atoms): 116 to 967 s each on 16 vCPUs (AMD EPYC, Intel Xeon).", "HSE06 single point, 4 runs (165 atoms): 430 to 681 s each on 16 vCPUs (AMD EPYC)."]}